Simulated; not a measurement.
{"material": "amorphous SiO₂/largely crystalline HfO₂ with an oxide layer of 50% Cs and 50% Nb", "family": "dipole layers between amorphous silica and largely crystalline hafnia", "design": {"dopant": "Cs", "codopant": "Nb", "share": 50}, "added_cations_1e14_per_cm2": {"Cs": 3.63, "Nb": 3.63}, "method": "Learned potentials made this structure. NEP89 quenched the two films, and PET-MAD relaxed them, and then, with every mass set to 25 u, melted the middle of the stack at 5000 K, held it at 3200 K for 4.5 ps, cooled it to 1400 K in 9 ps and then to 100 K, and relaxed it. r²SCAN at 500 eV (PAW, Γ point, dipole correction) then relaxed it for up to 12 steps, towards 0.12 eV/Å. Atoms tagged 0 stayed where the potentials put them, and those tagged 2 moved as one body. The undoped stacks' and crystalline oxides' values were calculated beforehand in the DFT code, with the same PAW files. A threshold shift is the vacuum step of a blank, which is the same stack with a layer of HfO₂, less this stack's.", "check_against_measurements": "This method missed its check: for six elements, differences between mean shifts were 0.32 V off, where 0.25 was allowed and predicting no change gives 0.44. That supports a large change's direction, and not its size. The other quantities are unchecked. No measured shift was compared for Cs. No measured shift was compared for Nb.", "limits": "There is no silicon channel, gate metal or fixed charge, and the layer was put at the interface by hand. The potentials have no explicit long-range electrostatics. PET-MAD's energies favour large dipoles more than r²SCAN's do, so it probably exaggerates differences between layers. The slab's free faces can set its gap. The melt's height is fixed by an assumed volume for each oxide, which the added thickness mostly repeats.", "note": "This is one small glass. Its step scatters from glass to glass by 0.6 to 1.2 V, depending on the layer, so only the mean of many is a prediction. A state's shares are as the DFT code divides it among the atoms, and another division would give other shares.", "zero_of_the_shifts": "The blank only adds HfO₂ to HfO₂, which should shift nothing, yet its vacuum step lies 0.26 ± 0.05 V from that of the stack with no layer, for an unknown cause. So the zero of these shifts is unsure by about that much, and those from the blank were mostly more negative than the measured ones.", "threshold_shift_of_all_cells_V": {"mean": -1.12, "standard_error": 0.103, "cells": 126, "mean_from_the_stack_with_no_layer": -0.86}, "r2SCAN": {"vacuum_step_hafnia_less_silica_eV": -0.658, "slab_gap_eV": 3.252, "highest_filled_state_shares": {"Si": 0.05, "O": 0.91, "Hf": 0.0, "Nb": 0.0, "Cs": 0.04}, "lowest_empty_state_shares": {"Si": 0.0, "O": 0.32, "Hf": 0.06, "Nb": 0.62, "Cs": 0.01}, "threshold_shift_V": -0.609, "largest_force_left_eV_per_angstrom": 0.557, "dopants": {"Cs": {"effective_coordination_number": 6.14, "oxygen_bond_angstrom": 3.118, "share_of_its_oxygens_on_Si": 0.62, "share_of_its_oxygens_on_Hf": 0.33}, "Nb": {"effective_coordination_number": 5.33, "oxygen_bond_angstrom": 1.964, "share_of_its_oxygens_on_Si": 0.18, "share_of_its_oxygens_on_Hf": 0.73}}, "Si_O_Si_bridges": 45, "oxygens_on_one_Si": 6, "O_O_bonds": 0}, "structure_from_the_learned_potentials": {"cell_angstrom": [10.5, 10.5, 30.0], "elements": "Si O Si O O O O O O Si O O Si O O O Si O O O Si O O O Si O O O O O Si O Si Si Si Si Si Si O O O O O Si Si O O O Si O O Si O Si Si O O Si O Si O O O O Si O O O O O Si O O O O Hf O O O O Hf O O Hf O Hf Hf O O O O O Hf O Hf O Hf O Hf Hf Hf O Hf O Hf O Hf O Hf O O Hf O O Hf O Hf O O O O O O Hf Hf Hf Hf O O O O Hf O O O O O O O O O Hf O O Nb O Nb O O O O O Nb Cs Cs O O O O O Cs Cs O Nb", "tags": "11010110011110111000000011111010111100011100100100101001100110111001000112222112122212121111211211121212221122211211221112111221122222221111221211111111111111111111", "positions_angstrom": [[8.936, 3.177, 11.361], [8.767, 0.076, 14.619], [9.562, 9.841, 6.512], [0.898, 5.976, 10.503], [8.583, 8.67, 5.904], [10.328, 3.069, 12.166], [2.152, 1.983, 12.079], [3.155, 3.699, 8.068], [9.185, 4.072, 5.808], [2.349, 5.811, 11.163], [2.739, 0.594, 9.804], [9.437, 6.825, 12.036], [8.15, 7.968, 9.56], [2.905, 9.26, 7.8], [3.726, 8.74, 10.273], [6.169, 2.254, 10.531], [2.595, 9.51, 9.399], [1.441, 1.63, 7.503], [7.373, 2.01, 5.987], [2.531, 6.176, 7.518], [7.741, 3.559, 6.439], [5.068, 5.57, 7.797], [2.299, 7.861, 5.577], [6.284, 1.317, 8.259], [1.67, 1.514, 10.589], [1.43, 2.923, 9.815], [9.012, 9.322, 9.878], [7.728, 2.879, 12.455], [7.905, 8.489, 13.356], [8.574, 0.166, 7.529], [7.814, 7.158, 12.388], [7.752, 3.458, 8.094], [3.56, 8.601, 11.895], [7.186, 2.349, 9.216], [6.694, 1.653, 11.99], [8.562, 9.948, 13.127], [7.122, 0.737, 7.002], [2.515, 6.272, 5.9], [0.587, 4.054, 7.523], [2.536, 9.808, 12.475], [5.374, 1.364, 12.863], [3.42, 5.526, 9.965], [2.121, 0.061, 5.599], [1.067, 1.28, 5.934], [9.799, 6.028, 10.662], [4.037, 5.784, 5.423], [10.129, 0.573, 5.6], [1.14, 8.994, 10.022], [3.575, 5.255, 8.352], [0.416, 9.106, 7.024], [8.587, 2.199, 10.088], [7.108, 8.424, 6.603], [8.978, 4.644, 10.715], [5.492, 5.781, 6.237], [1.964, 9.177, 6.474], [7.253, 7.61, 10.874], [4.788, 9.004, 12.839], [1.657, 3.068, 8.24], [7.347, 8.009, 8.163], [1.333, 3.262, 12.756], [9.251, 6.794, 9.356], [6.373, 9.893, 6.444], [2.888, 7.083, 12.066], [2.149, 4.597, 12.238], [10.334, 9.752, 10.702], [0.985, 2.749, 5.225], [1.237, 5.369, 5.352], [9.98, 9.646, 12.312], [6.233, 7.219, 5.971], [6.572, 4.59, 5.911], [0.334, 4.105, 5.922], [7.086, 6.028, 13.171], [7.71, 9.54, 20.725], [2.395, 8.165, 22.954], [0.632, 3.232, 24.769], [4.144, 7.051, 23.241], [5.889, 5.645, 22.755], [0.659, 1.545, 21.123], [0.654, 4.278, 20.674], [7.648, 0.425, 24.706], [5.794, 10.423, 20.638], [4.14, 3.236, 24.768], [0.638, 0.423, 24.712], [4.137, 1.8, 23.243], [2.533, 3.931, 19.037], [0.644, 7.048, 23.248], [9.39, 5.362, 20.608], [7.635, 3.234, 24.765], [7.558, 1.536, 20.838], [7.729, 4.182, 20.814], [0.58, 6.79, 21.175], [0.236, 0.801, 10.556], [9.386, 4.384, 24.342], [3.942, 9.488, 20.911], [6.038, 5.312, 20.536], [2.382, 0.388, 22.758], [7.679, 7.983, 19.259], [6.437, 6.334, 18.899], [9.43, 0.122, 20.645], [2.386, 4.383, 24.343], [2.276, 0.18, 20.702], [5.887, 2.916, 22.948], [7.817, 0.133, 16.45], [4.136, 5.675, 24.709], [0.634, 1.798, 23.24], [4.15, 8.484, 24.769], [3.856, 8.112, 19.401], [9.57, 6.737, 19.123], [5.889, 4.385, 24.337], [7.643, 8.484, 24.767], [5.894, 8.168, 22.946], [4.447, 0.162, 17.016], [9.296, 3.934, 18.909], [9.387, 5.644, 22.762], [2.52, 5.286, 20.589], [4.284, 4.207, 20.722], [9.397, 9.636, 24.338], [9.397, 8.166, 22.954], [4.187, 6.704, 20.97], [2.203, 6.752, 19.201], [7.715, 6.766, 21.101], [0.648, 8.481, 24.775], [4.102, 8.815, 17.542], [4.118, 2.63, 19.32], [0.738, 2.797, 19.201], [7.639, 1.8, 23.236], [5.896, 9.633, 24.338], [7.694, 8.961, 17.406], [7.726, 1.845, 17.484], [5.891, 0.391, 22.755], [7.635, 5.677, 24.715], [7.643, 7.051, 23.242], [4.14, 0.425, 24.711], [2.385, 2.912, 22.957], [9.392, 0.391, 22.751], [2.38, 5.64, 22.759], [3.318, 1.913, 14.458], [0.949, 2.937, 17.117], [4.134, 1.525, 21.081], [9.574, 1.46, 19.173], [0.638, 5.673, 24.719], [2.395, 9.634, 24.343], [0.594, 9.418, 21.139], [9.386, 2.918, 22.949], [7.861, 2.702, 19.259], [5.805, 8.71, 19.554], [3.824, 0.322, 13.604], [6.069, 3.429, 19.052], [2.317, 1.423, 19.157], [6.003, 0.172, 15.833], [3.149, 4.677, 15.855], [3.743, 2.111, 17.098], [2.444, 3.08, 15.948], [9.001, 3.994, 15.651], [1.006, 8.006, 14.472], [9.664, 9.183, 19.136], [5.241, 0.773, 18.845], [2.063, 9.216, 19.182], [1.185, 3.301, 14.335], [3.513, 9.975, 15.184], [5.703, 7.369, 15.516], [4.963, 4.341, 13.276], [7.637, 0.335, 12.118], [0.588, 8.035, 19.708]]}, "structure_after_r2SCAN": {"cell_angstrom": [10.5, 10.5, 30.0], "elements": "Si O Si O O O O O O Si O O Si O O O Si O O O Si O O O Si O O O O O Si O Si Si Si Si Si Si O O O O O Si Si O O O Si O O Si O Si Si O O Si O Si O O O O Si O O O O O Si O O O O Hf O O O O Hf O O Hf O Hf Hf O O O O O Hf O Hf O Hf O Hf Hf Hf O Hf O Hf O Hf O Hf O O Hf O O Hf O Hf O O O O O O Hf Hf Hf Hf O O O O Hf O O O O O O O O O Hf O O Nb O Nb O O O O O Nb Cs Cs O O O O O Cs Cs O Nb", "tags": "11010110011110111000000011111010111100011100100100101001100110111001000112222112122212121111211211121212221122211211221112111221122222221111221211111111111111111111", "positions_angstrom": [[9.099, 3.004, 11.293], [8.66, -0.125, 14.435], [9.562, 9.841, 6.512], [0.943, 5.923, 10.309], [8.583, 8.67, 5.904], [10.438, 2.984, 12.201], [2.307, 2.019, 11.962], [3.155, 3.699, 8.068], [9.185, 4.072, 5.808], [2.338, 5.827, 11.086], [2.807, 0.574, 9.742], [9.475, 6.658, 11.881], [8.232, 7.873, 9.49], [2.905, 9.26, 7.8], [3.9, 8.734, 10.241], [6.298, 2.18, 10.537], [2.723, 9.481, 9.406], [1.441, 1.63, 7.503], [7.373, 2.01, 5.987], [2.531, 6.176, 7.518], [7.741, 3.559, 6.439], [5.068, 5.57, 7.797], [2.299, 7.861, 5.577], [6.284, 1.317, 8.259], [1.744, 1.466, 10.561], [1.383, 2.861, 9.789], [9.197, 9.159, 9.788], [7.936, 2.619, 12.402], [7.948, 8.252, 13.25], [8.574, 0.166, 7.529], [7.857, 6.961, 12.237], [7.752, 3.458, 8.094], [3.696, 8.525, 11.86], [7.262, 2.3, 9.197], [6.889, 1.422, 11.908], [8.619, 9.694, 12.958], [7.122, 0.737, 7.002], [2.515, 6.272, 5.9], [0.587, 4.054, 7.523], [2.856, 9.829, 12.449], [5.646, 1.053, 12.822], [3.478, 5.521, 9.955], [2.121, 0.061, 5.599], [1.067, 1.28, 5.934], [9.846, 5.877, 10.507], [4.037, 5.784, 5.423], [10.129, 0.573, 5.6], [1.305, 8.908, 10.037], [3.575, 5.255, 8.352], [0.416, 9.106, 7.024], [8.699, 2.063, 9.986], [7.108, 8.424, 6.603], [9.118, 4.449, 10.599], [5.492, 5.781, 6.237], [1.964, 9.177, 6.474], [7.307, 7.54, 10.777], [4.922, 8.661, 12.885], [1.657, 3.068, 8.24], [7.347, 8.009, 8.163], [1.48, 3.224, 12.687], [9.222, 6.616, 9.218], [6.373, 9.893, 6.444], [2.84, 7.103, 11.97], [2.135, 4.632, 12.157], [10.469, 9.615, 10.677], [0.985, 2.749, 5.225], [1.237, 5.369, 5.352], [10.093, 9.399, 12.267], [6.233, 7.219, 5.971], [6.572, 4.59, 5.911], [0.334, 4.105, 5.922], [7.125, 5.75, 12.876], [8.138, 8.786, 20.181], [2.83, 7.384, 22.42], [1.067, 2.451, 24.235], [4.579, 6.27, 22.706], [6.325, 4.864, 22.22], [1.149, 0.764, 20.53], [1.051, 3.518, 20.199], [8.083, -0.356, 24.171], [6.202, 9.646, 20.117], [4.575, 2.455, 24.233], [1.074, -0.358, 24.177], [4.573, 1.02, 22.708], [2.93, 3.106, 18.646], [1.079, 6.268, 22.713], [9.813, 4.624, 20.083], [8.071, 2.454, 24.23], [7.981, 0.773, 20.372], [8.165, 3.428, 20.348], [0.993, 6.023, 20.643], [0.338, 0.685, 10.623], [9.821, 3.603, 23.808], [4.34, 8.702, 20.381], [6.459, 4.57, 20.016], [2.817, -0.393, 22.223], [8.081, 7.264, 18.712], [6.888, 5.583, 18.349], [9.846, -0.659, 20.1], [2.821, 3.602, 23.808], [2.716, -0.601, 20.155], [6.323, 2.135, 22.413], [7.517, -0.415, 16.078], [4.572, 4.894, 24.174], [1.069, 1.017, 22.706], [4.585, 7.703, 24.234], [4.267, 7.311, 18.9], [10.002, 5.993, 18.572], [6.324, 3.604, 23.802], [8.079, 7.703, 24.232], [6.33, 7.387, 22.411], [4.195, -0.473, 16.88], [9.729, 3.186, 18.445], [9.822, 4.863, 22.227], [2.921, 4.518, 20.11], [4.699, 3.471, 20.285], [9.832, 8.856, 23.804], [9.832, 7.385, 22.419], [4.626, 5.929, 20.452], [2.609, 5.971, 18.703], [8.144, 6.016, 20.558], [1.084, 7.7, 24.24], [4.483, 8.083, 17.086], [4.615, 1.949, 18.857], [1.128, 2.038, 18.719], [8.074, 1.019, 22.702], [6.332, 8.852, 23.803], [7.884, 8.385, 16.94], [7.92, 1.215, 17.089], [6.326, -0.389, 22.22], [8.07, 4.896, 24.18], [8.079, 6.27, 22.707], [4.576, -0.356, 24.176], [2.82, 2.131, 22.423], [9.828, -0.39, 22.216], [2.815, 4.859, 22.224], [3.653, 1.714, 14.231], [1.321, 2.288, 16.744], [4.531, 0.737, 20.559], [9.933, 0.725, 18.666], [1.073, 4.892, 24.185], [2.83, 8.853, 23.808], [1.016, 8.636, 20.599], [9.821, 2.138, 22.414], [8.28, 1.985, 18.847], [6.211, 7.909, 19.105], [4.188, -0.012, 13.77], [6.485, 2.8, 18.644], [2.872, 0.496, 18.45], [5.63, -0.351, 15.383], [3.572, 4.376, 15.818], [4.265, 1.741, 16.766], [2.904, 2.754, 15.757], [9.273, 3.247, 15.257], [1.012, 7.873, 14.589], [10.09, 8.437, 18.568], [5.7, 0.034, 18.341], [2.465, 8.445, 18.619], [1.528, 3.238, 14.26], [3.109, 9.83, 15.218], [5.941, 6.256, 15.465], [5.005, 4.055, 12.629], [7.816, 0.082, 11.851], [0.999, 7.266, 19.177]]}, "run_times": ["melt and quench of 2 cells with the learned potential PET-MAD, 64 runs (164 atoms): 2,175 to 7,073 s each on 4 vCPUs (AMD EPYC, Intel Xeon).", "r²SCAN relaxation, 127 runs (164 atoms): 113 to 1,420 s each on 16 vCPUs (AMD EPYC, Intel Xeon).", "HSE06 single point, 4 runs (164 atoms): 481 to 994 s each on 16 vCPUs (AMD EPYC, Intel Xeon)."]}